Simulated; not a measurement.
{"formula": "SrMoO3", "space_group": "P4/mmm", "property": "altermagnetism and spin splitting", "method": {"name": "r²SCAN+U (U = 2.7 eV on Mo)", "program": "dft", "known_error": "Its classing of a given order agreed with a second analysis for all 137 antiferromagnets in our tests, so it is as sure as the calculated order and structure."}, "notes": ["These values belong to the calculated collinear order, which may well not be the real one, and another order would have others.", "The remaining notes are on the crystal's structure and ground state.", "r²SCAN+U can choose the wrong magnetic order, or give one to a crystal that really has none.", "With a U, an order of the d orbitals can distort a crystal far more than it really does."], "caution": "The crystal's structure or ground state is in some doubt; see the notes after the results.", "values": {"is_altermagnet": false}, "structure": {"cell": {"a": 4.063, "c": 3.905}, "sites": [["Sr", "1a", 0, 0, 0], ["Mo", "1d", 0.5, 0.5, 0.5], ["O", "1c", 0.5, 0.5, 0], ["O", "2e", 0, 0.5, 0.5]], "relaxed_in": "r²SCAN+U (U = 2.7 eV on Mo)", "starting_structure": "a calculated one from the Materials Project"}, "ground_state": {"method": "r²SCAN+U", "program": "dft", "energy_above_hull_meV_per_atom": 30, "magnetic_order": "antiferromagnetic"}, "notes_on_the_results": {"notes": ["In the calculated order, spins are parallel out to 3.91 Å, and opposed in all of the Mo–Mo pairs at 4.06 Å and in all at 5.64 Å. The real crystal's pattern can be another.", "It isn't an altermagnet, since a translation takes one spin's atoms to the other's, which makes the two spins' bands the same at every k-point. None of the orders that were searched is one.", "The remaining notes are on the crystal's structure and ground state.", "The crystal's relaxation began in space group Pm-3m with 5 atoms in the primitive cell, and didn't keep that symmetry.", "The crystal lies 30 meV per atom above another structure of this formula, one from the Materials Project in space group P-1.", "The crystal comes out as a metal with its U, which suits insulators: a U favours moments, and an order of charges or orbitals that would open a gap can be missed."]}}